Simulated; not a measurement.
{"formula": "BaB2S4", "space_group": "Cc", "property": "spontaneous polarisation and its reversal", "method": {"name": "r²SCAN, with a search for a non-polar structure from which the Berry phase could be followed, at 0 K", "program": "The DFT code, with our own scripts for that search", "known_error": "The error of these figures isn't known, since our tests against measurement counted no such run."}, "notes": ["Of six far references that were found, DFT was given only the two that a learned potential, PET-OMat, chose after relaxing each itself. No value here is the potential's.", "References were sought only in the crystal's primitive cell. An antipolar order that needs a larger cell wasn't tried, and could lie far lower, even below the crystal.", "The search can miss a real ferroelectric, as in our tests it did NaNO₂, which reverses by turning its groups.", "The remaining notes are on the crystal's structure and ground state.", "The gap in r²SCAN is typically 20 to 30% too narrow, by our tests."], "caution": "Some of these results are doubtful; see the notes after them.", "structure": {"cell": {"a": 6.744, "b": 15.818, "c": 6.059, "beta": 110.32}, "sites": [["Ba", "4a", 0, 0.1539, 0], ["B", "4a", 0.0714, 0.481, 0.9009], ["B", "4a", 0.312, 0.1331, 0.5866], ["S", "4a", 0.1202, 0.2154, 0.5373], ["S", "4a", 0.2484, 0.4875, 0.7144], ["S", "4a", 0.3165, 0.0497, 0.7935], ["S", "4a", 0.4771, 0.1351, 0.4037]], "relaxed_in": "r²SCAN", "starting_structure": "a measured one from the Crystallography Open Database"}, "values": {"spontaneous_polarisation_μC_per_cm2": null, "switching_barrier_upper_bound_meV_per_atom": null, "polar_well_depth_upper_bound_meV_per_atom": null, "ideal_switching_field_upper_bound_MV_per_cm": null}, "ground_state": {"method": "r²SCAN", "program": "dft", "energy_above_hull_meV_per_atom": 0, "magnetic_order": "none"}, "notes_on_the_results": {"notes": ["This run failed a check, so its figures are only in these notes, as calculated, and aren't given as values. The non-polar structure that was found is so distant that, without a firm path to it, it says little of the polar well.", "No polarisation or barrier is given. The reference is a non-polar structure halfway to the reversed crystal, but on the way to it the gap closes, or falls under 0.15 eV, in r²SCAN (whose gaps are usually too narrow). Each atom is taken straight to a nearby place of its kind in the reversed copy, so routes on which a group turns far, and most on which layers slide, aren't tried.", "Relaxed with its symmetry held, the reference has space group P-1, and came out 266 meV per atom above the crystal.", "With its own axes and origin, it has a = 6.678 Å, b = 8.089 Å, c = 9.178 Å, alpha = 104.85°, beta = 103.64° and gamma = 108.96°, with Ba at 1a (0, 0, 0), Ba at 1f (0.5, 0, 0.5), B at 1c (0, 0.5, 0), B at 1g (0, 0.5, 0.5), B at 2i (0.0576, 0.1801, 0.3841), S at 2i (0.05, 0.3563, 0.5936), S at 2i (0.2015, 0.0138, 0.7234), S at 2i (0.2163, 0.7117, 0.082) and S at 2i (0.3175, 0.2587, 0.3556).", "The search found only far references, which take a large shear, or a shift of over 1.2 Å for some atom or 0.56 Å as a root mean square. A real crystal may well not switch by so long a route."]}, "run_times": {"this_property": ["The learned potential PET-OMat, screening of polarisation-switching paths (14 atoms, 6 paths): 43 s on 4 vCPUs (AMD EPYC).", "r²SCAN relaxation, 5 runs (14 atoms): from 7 s (36 k-points, 2 steps) to 22 s (36 k-points, 18 steps) on 16 vCPUs (AMD EPYC), summing to 70 s.", "r²SCAN single point (14 atoms, 112 k-points): 10 s on 16 vCPUs (AMD EPYC).", "r²SCAN single point with band energies, 3 runs (14 atoms, 36 k-points): from 9 s (bands at 24 k-points) to 27 s (bands at 126 k-points) on 16 vCPUs (AMD EPYC), summing to 45 s.", "r²SCAN single point with Berry-phase polarisation, 7 runs (14 atoms, 150 k-points): 33 to 61 s each on 16 vCPUs (AMD EPYC), summing to 6.1 min.", "r²SCAN single point with Berry-phase polarisation, stopped by an error, 2 runs (14 atoms, 150 k-points): 38 to 41 s each on 16 vCPUs (AMD EPYC).", "Together these used 2.6 vCPU-hours."]}}